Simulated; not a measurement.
{"formula": "Sc2Pt", "space_group": "Pnma", "property": "orbital make-up of the electronic states", "method": {"name": "r²SCAN, with Löwdin's projections of the states", "program": "our DFT code", "known_error": "In our tests on 61 crystals, our DFT code and VASP agreed within 0.05 eV on a centre and 1 point on a share nine times in ten, but another choice of orbitals often changes a share by 10 to 60% of itself, and typically moves a centre by 0.1 eV, or by 0.3 for an early metal's d and 0.7 for a metal's p."}, "notes": ["Our DFT code projects the states on free atoms' orbitals, made orthogonal by Löwdin's method, and our own script averages over energy, so counts and shares are approximate.", "A shell's centre is the mean energy of the middle 80% of its filled states, over all its element's atoms, and its marks are the means around their 10% and 90% points. Its count includes its share of the bonds, so a formally empty shell has one too.", "Energies are from the Fermi level, and states are counted down to −12 eV, or −17 for Sc 3d. A shell may have gaps between its marks, so its centre is a mean and needn't be a level. Weight in a distant band can pull a mark far out, and the centre too.", "Densities of states are of both spins, and are converged to about 5%, except beside narrow peaks and in dips. Those at the Fermi level are averaged over about 0.1 eV, so beside a steep edge they take in its tail.", "The rest of the states lies in shells that aren't named, such as most elements' outer s, or in no orbital, as between the atoms. Most metals' empty p shells aren't projected on, so their neighbours' counts and shares take in part of that weight.", "The d shell of Sc is wide enough to take in part of the neighbours' states, so its weight in the filled states and at the Fermi level can be too high.", "These states are calculated without spin–orbit coupling, which would split Pt 5d."], "caution": "The crystal's structure or ground state is in some doubt; see the notes after the results.", "structure": {"cell": {"a": 6.608, "b": 4.494, "c": 8.22}, "sites": [["Sc", "4c", 0.0123, 0.25, 0.1725], ["Sc", "4c", 0.1475, 0.25, 0.5776], ["Pt", "4c", 0.2413, 0.25, 0.9032]], "relaxed_in": "r²SCAN", "starting_structure": "a measured one from the Crystallography Open Database"}, "values": {"filled_shells": {"Sc 3d": {"electrons_per_atom": 1.8, "centre_eV": -1.87, "lower_mark_eV": -4.3, "upper_mark_eV": -0.2}, "Pt 5d": {"electrons_per_atom": 9.0, "centre_eV": -3.8, "lower_mark_eV": -4.3, "upper_mark_eV": -3.3}}, "states_at_the_fermi_level_per_eV_per_atom": 0.96, "mean_states_per_eV_per_atom_in_ranges_from_the_fermi_level": {"−1.5 to 0 eV": 0.64, "−0.3 to 0 eV": 1.08, "0 to 0.3 eV": 0.91, "0 to 1.5 eV": 0.91}, "shares_at_the_fermi_level_percent": {"Sc 3d": 72, "Pt 5d": 4, "the rest": 24}, "states_at_the_fermi_level_per_eV_per_atom_of_its_element": {"Sc 3d": 1.03, "Pt 5d": 0.11}}, "ground_state": {"method": "r²SCAN", "program": "our DFT code", "energy_above_hull_meV_per_atom": 0, "magnetic_order": "none"}, "notes_on_the_results": {"notes": ["Within 1.5 eV of the Fermi level the density of states, per eV and atom and averaged over about 0.1 eV, is highest (2.17) at the upper end of that range. Within 1.5 eV of the Fermi level it is lowest (0.29) at +0.90 eV.", "The remaining notes are on the crystal's structure and ground state.", "Learned potentials relaxed some other structures of this formula and put them higher, and DFT didn't calculate them, so one may still be lower."]}, "run_times": {"this_property": ["Our DFT code, r²SCAN single point with density of states (12 atoms, 240 k-points, 1,200-point k-mesh for the density of states): 35 s on 16 vCPUs (AMD EPYC)."]}}